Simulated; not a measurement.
{"formula": "La5PdSe8", "space_group": "I-4", "property": "effective masses", "method": {"name": "r²SCAN+rVV10 without spin–orbit coupling or phonons, as the bare bands' conductivity masses, averaged over each edge's carriers at 300 K", "program": "The DFT code and BoltzTraP2 26.3.1"}, "notes": ["A carrier's mass is the harmonic mean over directions.", "The distance to the next band is the least at one k-point, among the states within 0.1 eV of the edge.", "The masses are averaged over magnetic domains.", "The moments are held in their order, which a real crystal may have lost at 300 K. Another order, even of nearly the same energy, can halve or double a heavy mass.", "The remaining notes are on the crystal's structure and ground state.", "Without a U, the gap in r²SCAN+rVV10 of a compound with moments on an open d shell can be several times too narrow.", "r²SCAN+rVV10 can choose the wrong magnetic order, or give one to a crystal that really has none."], "caution": "Some of these results are doubtful; see the notes after them.", "structure": {"cell": {"a": 8.901, "c": 9.193}, "sites": [["La", "2a", 0, 0, 0], ["La", "8g", 0.1308, 0.2517, 0.614], ["Pd", "2c", 0, 0.5, 0.25], ["Se", "8g", 0.0602, 0.1955, 0.289], ["Se", "8g", 0.0815, 0.3174, 0.9288]], "relaxed_in": "r²SCAN+rVV10", "starting_structure": "a calculated one from the Alexandria database"}, "values": {"electron_mass_mₑ": 7.9, "electron_masses_by_direction_mₑ": {"in the ab plane": 5.9, "along c": 24}, "electron_density_of_states_mass_mₑ": 10, "effective_density_of_conduction_states_at_300_K_per_cm3": 8.3e+20, "distance_to_the_next_conduction_band_of_its_spin_eV": 0.46, "hole_mass_mₑ": 2.6, "hole_masses_by_direction_mₑ": {"in the ab plane": 1.8, "along c": 29}, "hole_density_of_states_mass_mₑ": 6.5, "effective_density_of_valence_states_at_300_K_per_cm3": 4.1e+20, "distance_to_the_next_valence_band_of_its_spin_eV": 0.1}, "ground_state": {"method": "r²SCAN+rVV10", "program": "dft", "energy_above_hull_meV_per_atom": 88, "magnetic_order": "antiferromagnetic"}, "notes_on_the_results": {"notes": ["HSE06 puts a band edge in another valley, so the masses may differ from these.", "The gap of these bands, 0.73 eV, is well under HSE06's, 1.48, so their edges may be other states than the real ones, or have other shapes.", "The magnetic cell is twice as large as the crystal's primitive cell. That folds the bands, so the next band can be the same one, brought from another wavevector."], "on_the_method": {"known_error": "We have no test on magnets or on bands as narrow as its electrons', whose masses depend strongly on the functional, and whose real carriers often hop as small polarons."}}, "run_times": {"this_property": ["r²SCAN+rVV10 single point with band energies, 5 runs (28 atoms, 63 k-points, spin-polarised): from 2.1 min (bands at 30 k-points) to 18 min (bands at 320 k-points) on 16 vCPUs, summing to 54 min.", "BoltzTraP2, band interpolation and Boltzmann transport (28 atoms, 12 bands, 479 irreducible k-points): 5 s on 4 vCPUs (AMD EPYC).", "Together these used 14 vCPU-hours."]}}